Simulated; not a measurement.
{"formula": "Bi6ZrO12", "space_group": "R-3", "property": "band gap", "method": {"name": "HSE06, without phonons or spin–orbit coupling", "program": "dft", "known_error": "In our tests HSE06 and r²SCAN disagreed on which magnets are half-metals, as on Co₂MnSi and Co₂FeSi, and we have no test of one spin's gap against measurement."}, "notes": ["HSE06 exaggerates a metal's splitting of the spins, and can make a half-metal of one that really has no such gap, or no moments.", "The calculation keeps the crystal's symmetry, so it could miss a gap that needs orbitals or charges to order, or atoms to pair.", "The remaining notes are on the crystal's structure and ground state.", "Without a U, r²SCAN can turn an insulating oxide or halide with moments into a metal.", "r²SCAN can give a metal moments that are too large, or that the real one lacks, and can choose the wrong order."], "caution": "The crystal's structure or ground state is in some doubt; see the notes after the results.", "values": {"band_gap_eV": 0.0, "gap_of_one_spin_eV": 4.13, "sizes_of_the_largest_moments_within_atomic_spheres_μB": {"O": 0.17}}, "structure": {"cell": {"a": 10.237, "c": 9.611}, "sites": [["Bi", "18f", 0.0451, 0.2464, 0.6649], ["Zr", "3a", 0, 0, 0], ["O", "18f", 0.0395, 0.1898, 0.8827], ["O", "18f", 0.0378, 0.2056, 0.3824]], "relaxed_in": "r²SCAN", "starting_structure": "a calculated one from the Alexandria database"}, "ground_state": {"method": "r²SCAN", "program": "dft", "energy_above_hull_meV_per_atom": 91, "band_gap_eV": 0.0, "band_gap_with_spin_orbit_eV": 0.0, "magnetic_order": "ferromagnetic", "kind_of_order_is_decided_in_this_method": false}, "notes_on_the_results": {"notes": ["It is a half-metal in HSE06: the majority spin has a gap of 4.13 eV, with the Fermi level about 0.3 eV above the gap's lower edge.", "In r²SCAN it isn't a half-metal.", "The remaining notes are on the crystal's structure and ground state.", "The magnetic order is undecided, since the lowest states are too close to rank with confidence.", "The ground state's Fermi level lies about 0.3 eV below a gap of about 3.1 eV, with 2 holes between them for every 19 atoms.", "By the formula's charges, its Bi has a partly filled s shell, so in the real crystal those ions may split into two valences, and have no moments. In our tests the lowest forms of BaBiO₃, SrBiO₃ and BiO₂ had two Bi sites and no moments."]}, "run_times": {"this_property": ["HSE06 single point with band energies (19 atoms, 54 k-points, bands at 9 k-points, spin-polarised): 8.7 min on 16 vCPUs (AMD EPYC)."]}}